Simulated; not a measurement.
{"formula": "FeNi5", "space_group": "Amm2", "property": "magnetic moments under pressure", "method": {"name": "r²SCAN, from cells of slightly less and more volume with the shape and atoms relaxed, at 0 K", "program": "dft", "known_error": "In our tests of r²SCAN on three strongly magnetic metals, the net moment's fall with pressure was within 12% of the measured one in two of them, but three times too small in YFe₂, and in 29 crystals whose d ln m/d ln V was 1 or more, another meta-GGA found no magnetic order in half, and typically differed by a factor of two in the rest."}, "notes": ["The remaining notes are on the crystal's structure and ground state.", "r²SCAN puts the magnetic metals Cr, Fe and Co too low in energy beside many of their compounds, so one that has been made can seem unstable, most of all where that element is among its competing phases.", "r²SCAN can give a metal moments that are too large, or that the real one lacks, and can choose the wrong order."], "caution": "The crystal's structure or ground state is in some doubt; see the notes after the results.", "values": {"log_moment_slope_with_log_volume": 0.58, "hydrostatic_bulk_modulus_GPa": 212}, "structure": {"cell": {"a": 4.032, "b": 2.483, "c": 12.86}, "sites": [["Fe", "2a", 0, 0, 0], ["Ni", "2a", 0, 0, 0.3319], ["Ni", "2a", 0, 0, 0.6662], ["Ni", "2b", 0.5, 0, 0.1122], ["Ni", "2b", 0.5, 0, 0.4424], ["Ni", "2b", 0.5, 0, 0.7779]], "relaxed_in": "r²SCAN", "starting_structure": "a calculated one from the Alexandria database"}, "ground_state": {"method": "r²SCAN", "program": "dft", "energy_above_hull_meV_per_atom": 63, "magnetic_order": "ferromagnetic"}, "notes_on_the_results": {"notes": ["With 2% less and more volume (steps of 0.02 in ln V), and the shape and atoms relaxed, in the same magnetic order, the pressure changes by +4.44 and −4.03 GPa, which is a bulk modulus of 212 GPa. Each 1% of volume changes a by 0.32%, b by 0.36% and c by 0.33%.", "The integral of the spin density's size, which is 1.28 μB per atom, changes by −1.14% when squeezed and by +1.16% when stretched, so d ln m/d ln V is 0.58. The net moment changes by −0.060 and +0.063 μB per formula unit.", "The remaining notes are on the crystal's structure and ground state.", "Another structure of this formula, one from Alexandria in space group Cmmm, lies 60 meV per atom below the crystal."]}, "run_times": {"this_property": ["r²SCAN relaxation in a fixed cell, 6 runs (6 atoms, 1,280 k-points, spin-polarised): from 22 s (2 steps) to 49 s (4 steps) on 16 vCPUs (AMD EPYC), summing to 3.4 min."]}}